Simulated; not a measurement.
{"material": "amorphous Hf₇₈Mg₂₂ oxide", "family": "amorphous high-κ oxides", "design": {"base": "Hf", "second": "Mg", "second_percent": 22, "third": null, "third_percent": 0, "fourth": null, "fourth_percent": 0, "nitrogen": 0}, "nominal_atomic_percent": {"Hf": 28.06, "Mg": 7.91, "O": 64.03}, "method": "One cell of this glass, which learned potentials quenched from the melt and DFT then relaxed. One cell's values scatter about the glass's. Springs kept the hot anions from pairing. So fast a quench leaves more disorder than a real glass has, and the composition may really crystallise or unmix. VASP then calculated the cells in r²SCAN+rVV10 at one k-point, without spin. A cell counts as relaxed if no force is over 0.15 eV/Å. A learned potential proposes how the ions follow a strain or a field, and directions in which it slides are pinned. That can leave one cell's modulus a fifth too high. The moduli are Voigt's averages, an upper bound. Neighbours are counted within 1.32 times the cation's usual distance to its three nearest anions, and their means are over the cations. The mean bond length averages each kind of bond's median. The formation energy is from the elements' crystals and molecules, whose runs had their own cutoff and k-meshes, with no correction. The electrons' responses are plain r²SCAN's. The spectrum is of independent electrons on a finer mesh, with the empty bands raised by HSE06's shift. Tauc's line is fitted where α is 30,000 to 200,000 per cm, and no gap is given where it ends well below the cells' lowest transitions. The index is at 633 nm, from ε∞ in a finite field, with that spectrum's dispersion.", "check_against_measurements": {"summary": "Against measurements on dense films and bulk glasses of oxides and oxynitrides, this method's mean error, and its root-mean-square error in a change, were: density 1% low and 5% (45 cases); Young's modulus 18% low and 21% (29 cases); index 1% high and 3% (34 cases); dielectric constant κ 3% low and 37% (76 cases); Tauc gap 13% low and 23% (31 cases, and 1 with no value). Over amorphous materials of all sorts, they were 1% high and 2% for 50 bond lengths, and 1% high and 13% for 53 coordination numbers. No formation energy or thermal conductivity was compared.", "properties": {"density": {"bar": "met", "least_change_taken_as_resolved": "12%"}, "Young's modulus": {"bar": "missed, with an error in a change of 21% (23% among films), against a bar of 11% and 64% for predicting no change", "least_change_taken_as_resolved": "26%"}, "refractive index": {"bar": "missed, with an error in a change of 4.1% among films, against a bar of 3.5% and 19% for predicting no change", "least_change_taken_as_resolved": "7%"}, "dielectric constant κ": {"bar": "missed, with an error in a change of 37% (45% among films), against a bar of 15% and 90% for predicting no change", "least_change_taken_as_resolved": "57%"}, "Tauc gap": {"bar": "missed, with an error in a change of 23%, against a bar of 9% and 39% for predicting no change", "least_change_taken_as_resolved": "26%"}, "mean bond length": {"bar": "missed, with an error in a change of 2.7% among films, against a bar of 2% and 22% for predicting no change", "least_change_taken_as_resolved": "4%"}, "mean coordination number": {"bar": "missed, with an error in a change of 13% (15% among films), against a bar of 10% and 69% for predicting no change", "least_change_taken_as_resolved": "17%"}}}, "atoms_in_the_cell": {"Hf": 28, "Mg": 8, "O": 64}, "density_g_per_cm3": 8.76, "youngs_modulus_gpa": 174.817, "mean_coordination": 6.25, "mean_bond_length_angstrom": 2.098, "formation_energy_ev_per_atom": -3.619, "bulk_modulus_gpa": 158.313, "shear_modulus_gpa": 66.422, "failures": [], "structure_from_the_learned_potential": {"cubic_cell_side_angstrom": 10.582, "positions_angstrom": {"Hf": [[7.683, 5.042, 3.15], [7.869, 9.842, 0.484], [9.055, 7.651, 4.672], [0.403, 3.604, 3.203], [5.482, 0.956, 8.146], [3.691, 9.722, 5.292], [9.135, 7.481, 8.568], [6.579, 7.193, 6.193], [9.33, 3.987, 0.201], [5.746, 2.014, 5.083], [1.894, 6.843, 3.722], [5.219, 7.366, 2.531], [8.573, 1.685, 2.812], [2.299, 8.727, 0.837], [0.707, 10.107, 3.696], [1.525, 5.713, 9.136], [8.901, 1.672, 8.275], [4.738, 4.32, 8.272], [3.323, 1.078, 2.352], [3.907, 8.088, 8.26], [0.279, 0.738, 0.446], [2.193, 2.655, 9.205], [4.634, 4.955, 4.683], [3.157, 4.133, 1.572], [6.619, 6.283, 9.988], [1.02, 10.466, 7.945], [9.952, 6.997, 1.287], [6.269, 2.456, 0.43]], "Mg": [[7.384, 4.404, 6.751], [1.216, 7.784, 6.528], [6.345, 10.021, 3.402], [10.117, 5.033, 6.207], [5.143, 9.516, 10.55], [8.301, 10.13, 6.01], [2.336, 2.948, 6.116], [9.82, 2.266, 5.52]], "O": [[10.026, 0.723, 6.812], [9.0, 3.488, 3.903], [8.085, 2.835, 9.753], [7.41, 0.597, 7.497], [8.298, 8.179, 6.843], [7.073, 0.891, 1.755], [5.532, 5.332, 6.492], [2.48, 0.455, 4.242], [6.914, 8.318, 9.791], [0.355, 1.625, 9.121], [2.231, 2.807, 2.835], [6.317, 8.909, 1.695], [1.504, 10.472, 1.886], [1.368, 9.904, 9.923], [10.453, 1.42, 3.848], [4.006, 3.13, 5.167], [4.887, 0.535, 6.234], [1.091, 6.945, 0.079], [5.986, 2.922, 7.168], [7.594, 1.031, 4.54], [9.848, 9.439, 4.87], [6.414, 3.786, 4.25], [1.93, 8.651, 4.714], [3.775, 8.013, 10.307], [5.953, 4.275, 9.943], [9.101, 0.298, 9.869], [4.344, 2.382, 9.14], [4.562, 2.626, 1.494], [1.539, 5.195, 2.532], [7.272, 8.713, 4.772], [9.422, 10.497, 1.898], [4.748, 8.827, 3.904], [4.499, 9.955, 8.739], [6.344, 0.603, 10.064], [4.969, 8.265, 6.542], [6.089, 6.425, 4.141], [2.997, 4.591, 10.21], [0.715, 3.668, 5.243], [2.698, 4.171, 7.77], [4.967, 0.917, 3.605], [3.059, 6.066, 5.076], [4.332, 5.265, 2.652], [9.309, 8.378, 0.034], [2.527, 9.375, 7.056], [10.147, 2.49, 1.453], [0.475, 4.046, 9.765], [3.174, 7.541, 2.279], [0.253, 6.636, 5.098], [2.152, 1.907, 0.466], [9.671, 5.002, 1.981], [3.809, 10.13, 1.199], [0.571, 8.13, 2.49], [9.02, 3.334, 6.984], [4.942, 6.331, 8.787], [7.605, 3.433, 1.695], [2.37, 6.915, 7.843], [6.55, 6.102, 1.464], [7.489, 6.146, 8.008], [8.765, 5.912, 10.271], [10.423, 6.037, 7.931], [10.582, 8.711, 7.827], [2.232, 1.524, 7.475], [8.602, 7.037, 2.866], [8.249, 5.777, 5.342]]}}, "structure_relaxed_by_dft": {"cubic_cell_side_angstrom": 10.562, "positions_angstrom": {"Hf": [[7.659, 5.038, 3.139], [7.856, 9.825, 0.476], [9.038, 7.635, 4.67], [0.398, 3.592, 3.197], [5.465, 0.955, 8.132], [3.692, 9.708, 5.287], [9.112, 7.473, 8.558], [6.557, 7.174, 6.173], [9.295, 3.981, 0.206], [5.746, 2.011, 5.076], [1.881, 6.826, 3.72], [5.197, 7.361, 2.522], [8.554, 1.686, 2.802], [2.299, 8.708, 0.837], [0.709, 10.087, 3.695], [1.517, 5.698, 9.118], [8.894, 1.666, 8.259], [4.722, 4.319, 8.248], [3.318, 1.081, 2.354], [3.898, 8.081, 8.251], [0.279, 0.731, 0.448], [2.19, 2.65, 9.195], [4.623, 4.943, 4.669], [3.142, 4.13, 1.569], [6.6, 6.275, 9.966], [1.024, 10.44, 7.939], [9.933, 6.981, 1.29], [6.249, 2.452, 0.418]], "Mg": [[7.378, 4.401, 6.755], [1.218, 7.779, 6.512], [6.328, 10.003, 3.386], [10.097, 5.019, 6.206], [5.134, 9.507, 10.532], [8.289, 10.11, 6.002], [2.33, 2.935, 6.099], [9.79, 2.26, 5.502]], "O": [[10.019, 0.72, 6.792], [8.973, 3.478, 3.891], [8.062, 2.816, 9.732], [7.398, 0.592, 7.486], [8.288, 8.153, 6.821], [7.051, 0.891, 1.752], [5.526, 5.317, 6.475], [2.476, 0.466, 4.246], [6.92, 8.307, 9.741], [0.359, 1.618, 9.102], [2.222, 2.801, 2.825], [6.309, 8.895, 1.672], [1.504, 10.45, 1.884], [1.374, 9.872, 9.906], [10.438, 1.423, 3.832], [3.998, 3.12, 5.155], [4.892, 0.526, 6.224], [1.099, 6.927, 0.088], [5.978, 2.908, 7.147], [7.592, 1.03, 4.54], [9.833, 9.422, 4.867], [6.396, 3.774, 4.223], [1.932, 8.635, 4.704], [3.802, 7.981, 10.313], [5.952, 4.274, 9.911], [9.094, 0.294, 9.839], [4.351, 2.384, 9.137], [4.552, 2.624, 1.497], [1.531, 5.187, 2.515], [7.249, 8.69, 4.754], [9.403, 10.478, 1.892], [4.741, 8.811, 3.891], [4.461, 9.95, 8.735], [6.336, 0.594, 10.041], [4.949, 8.252, 6.526], [6.071, 6.413, 4.127], [2.993, 4.569, 10.182], [0.709, 3.664, 5.232], [2.688, 4.167, 7.751], [4.961, 0.914, 3.604], [3.064, 6.072, 5.069], [4.319, 5.259, 2.643], [9.305, 8.371, 0.04], [2.521, 9.357, 7.042], [10.125, 2.481, 1.441], [0.461, 4.031, 9.755], [3.159, 7.532, 2.289], [0.25, 6.621, 5.101], [2.156, 1.895, 0.468], [9.651, 4.987, 1.982], [3.807, 10.112, 1.204], [0.565, 8.118, 2.495], [9.008, 3.33, 6.974], [4.932, 6.323, 8.751], [7.587, 3.43, 1.68], [2.356, 6.915, 7.835], [6.526, 6.089, 1.457], [7.481, 6.124, 7.993], [8.736, 5.909, 10.264], [10.393, 6.015, 7.933], [10.562, 8.692, 7.822], [2.25, 1.515, 7.467], [8.586, 7.026, 2.856], [8.224, 5.761, 5.324]]}}, "run_times": ["melt and quench on the learned potential PET-MAD-S 1.6 (with VASP's single points, to correct its pressure), 6 runs (100 atoms): 5,430 to 9,739 s each on 4 vCPUs (AMD EPYC, Intel Xeon).", "r²SCAN+rVV10 relaxation in VASP, 6 runs (100 atoms): 250 to 488 s each on 16 vCPUs (AMD EPYC, Intel Xeon).", "r²SCAN response to a field in VASP, 4 runs (100 atoms): 985 to 2,220 s each on 16 vCPUs (AMD EPYC, Intel Xeon).", "r²SCAN+rVV10 force constants in VASP, 4 runs (100 atoms): 435 to 801 s each on 16 vCPUs (AMD EPYC, Intel Xeon).", "r²SCAN+rVV10 elastic constants in VASP, 6 runs (100 atoms): 745 to 1,192 s each on 16 vCPUs (AMD EPYC, Intel Xeon).", "HSE06 levels in VASP, 4 runs (100 atoms): 148 to 271 s each on 16 vCPUs (AMD EPYC, Intel Xeon).", "r²SCAN optical spectrum in VASP, 4 runs (100 atoms): 412 to 868 s each on 16 vCPUs (AMD EPYC, Intel Xeon)."]}